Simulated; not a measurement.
{"material": "amorphous Ta₅₈Al₄₂ oxide", "family": "optical oxide films and glasses", "design": {"base": "Ta", "second": "Al", "second_percent": 42, "third": null, "third_percent": 0, "fourth": null, "fourth_percent": 0}, "nominal_atomic_percent": {"Al": 13.64, "O": 67.53, "Ta": 18.83}, "method": "One cell of this glass, which learned potentials quenched from the melt and DFT then relaxed. One cell's values scatter about the glass's. Springs kept the hot anions from pairing. So fast a quench leaves more disorder than a real glass has, and the composition may really crystallise or unmix. VASP then calculated the cells in r²SCAN+rVV10 at one k-point, without spin. A cell counts as relaxed if no force is over 0.15 eV/Å. A learned potential proposes how the ions follow a strain or a field, and directions in which it slides are pinned. That can leave one cell's modulus a fifth too high. The moduli are Voigt's averages, an upper bound. Neighbours are counted within 1.32 times the cation's usual distance to its three nearest anions, and their means are over the cations. The mean bond length averages each kind of bond's median. The formation energy is from the elements' crystals and molecules, whose runs had their own cutoff and k-meshes, with no correction. The electrons' responses are plain r²SCAN's. The spectrum is of independent electrons on a finer mesh, with the empty bands raised by HSE06's shift. Tauc's line is fitted where α is 30,000 to 200,000 per cm, and no gap is given where it ends well below the cells' lowest transitions. The index is at 633 nm, from ε∞ in a finite field, with that spectrum's dispersion.", "check_against_measurements": {"summary": "Against measurements on dense films and bulk glasses of oxides and oxynitrides, this method's mean error, and its root-mean-square error in a change, were: density 1% low and 5% (45 cases); Young's modulus 18% low and 21% (29 cases); index 1% high and 3% (34 cases); dielectric constant κ 3% low and 37% (76 cases); Tauc gap 13% low and 23% (31 cases, and 1 with no value). Over amorphous materials of all sorts, they were 1% high and 2% for 50 bond lengths, and 1% high and 13% for 53 coordination numbers. No formation energy or thermal conductivity was compared.", "properties": {"density": {"bar": "met", "least_change_taken_as_resolved": "12%"}, "Young's modulus": {"bar": "missed, with an error in a change of 21% (23% among films), against a bar of 11% and 64% for predicting no change", "least_change_taken_as_resolved": "26%"}, "refractive index": {"bar": "missed, with an error in a change of 4.1% among films, against a bar of 3.5% and 19% for predicting no change", "least_change_taken_as_resolved": "7%"}, "dielectric constant κ": {"bar": "missed, with an error in a change of 37% (45% among films), against a bar of 15% and 90% for predicting no change", "least_change_taken_as_resolved": "57%"}, "Tauc gap": {"bar": "missed, with an error in a change of 23%, against a bar of 9% and 39% for predicting no change", "least_change_taken_as_resolved": "26%"}, "mean bond length": {"bar": "missed, with an error in a change of 2.7% among films, against a bar of 2% and 22% for predicting no change", "least_change_taken_as_resolved": "4%"}, "mean coordination number": {"bar": "missed, with an error in a change of 13% (15% among films), against a bar of 10% and 69% for predicting no change", "least_change_taken_as_resolved": "17%"}}}, "atoms_in_the_cell": {"Al": 13, "O": 67, "Ta": 19}, "density_g_per_cm3": 6.08, "youngs_modulus_gpa": 82.175, "mean_coordination": 5.25, "mean_bond_length_angstrom": 1.911, "formation_energy_ev_per_atom": -3.063, "bulk_modulus_gpa": 37.192, "shear_modulus_gpa": 36.304, "failures": [], "structure_from_the_learned_potential": {"cubic_cell_side_angstrom": 11.108, "positions_angstrom": {"Al": [[1.546, 10.154, 8.954], [5.262, 3.967, 9.515], [0.687, 10.414, 5.94], [4.846, 6.957, 7.437], [6.951, 2.301, 7.762], [10.206, 10.432, 1.989], [6.751, 11.03, 6.037], [1.73, 9.265, 0.618], [4.479, 2.475, 3.397], [10.015, 9.996, 9.906], [3.225, 6.549, 5.246], [0.547, 0.849, 10.774], [5.067, 4.123, 6.2]], "O": [[5.073, 10.877, 6.564], [7.855, 1.557, 0.568], [1.852, 7.236, 6.178], [0.388, 8.806, 10.284], [11.069, 0.137, 9.106], [0.579, 9.307, 7.358], [1.931, 4.823, 0.497], [7.168, 7.607, 4.268], [2.249, 0.426, 7.921], [7.932, 4.745, 0.663], [10.28, 10.939, 0.335], [4.221, 8.16, 6.262], [6.66, 1.121, 9.021], [0.205, 3.159, 4.094], [4.222, 3.109, 5.041], [3.647, 4.494, 9.785], [5.73, 3.329, 2.54], [6.936, 8.054, 9.606], [5.094, 11.091, 11.055], [10.858, 6.316, 7.766], [4.246, 6.592, 3.757], [4.811, 0.802, 2.922], [10.183, 0.727, 3.001], [7.606, 7.107, 1.401], [0.611, 9.511, 2.031], [11.095, 0.83, 6.354], [4.223, 7.007, 9.074], [6.477, 4.844, 5.405], [2.389, 7.597, 0.707], [9.536, 6.813, 11.094], [8.646, 6.191, 8.941], [8.602, 5.618, 3.616], [5.526, 3.426, 7.805], [2.754, 2.65, 3.085], [6.614, 6.981, 7.073], [1.029, 2.374, 9.812], [5.371, 8.736, 2.561], [0.316, 2.103, 1.045], [6.908, 10.309, 1.538], [3.043, 9.304, 8.522], [7.497, 9.847, 7.16], [7.077, 10.339, 4.405], [4.491, 6.421, 0.877], [7.201, 1.558, 6.258], [6.245, 5.404, 9.834], [10.859, 6.774, 4.716], [10.764, 3.247, 7.695], [1.875, 10.755, 10.735], [9.209, 9.162, 2.725], [8.146, 3.38, 8.494], [9.005, 4.946, 6.288], [4.159, 5.603, 6.52], [8.971, 7.58, 6.375], [3.288, 9.599, 1.68], [5.848, 3.029, 10.885], [8.494, 2.944, 2.655], [11.025, 9.235, 4.903], [2.223, 5.149, 4.65], [9.648, 8.532, 8.812], [10.637, 4.824, 9.845], [10.748, 6.835, 2.133], [8.26, 10.239, 10.025], [10.386, 4.306, 1.467], [1.491, 6.578, 9.642], [1.975, 2.743, 6.483], [2.366, 10.38, 5.467], [2.134, 7.74, 3.408]], "Ta": [[7.78, 6.118, 5.354], [0.555, 3.832, 11.089], [10.294, 2.533, 2.655], [7.347, 9.071, 3.12], [7.485, 6.537, 10.532], [4.94, 10.537, 1.727], [9.489, 4.535, 8.034], [3.56, 9.877, 6.812], [3.216, 6.21, 10.418], [9.133, 5.909, 1.872], [7.93, 8.247, 7.871], [0.336, 8.045, 3.382], [7.016, 3.172, 1.232], [10.769, 7.008, 9.631], [6.981, 0.295, 10.605], [0.899, 1.759, 7.681], [2.062, 3.374, 4.669], [3.818, 7.55, 2.233], [0.086, 7.616, 6.391]]}}, "structure_relaxed_by_dft": {"cubic_cell_side_angstrom": 10.99, "positions_angstrom": {"Al": [[1.818, 10.196, 8.76], [5.188, 3.884, 9.357], [0.745, 10.4, 5.818], [4.677, 6.99, 7.294], [6.848, 2.263, 7.62], [10.145, 10.251, 1.951], [6.849, 10.956, 5.776], [1.697, 9.075, 0.619], [4.335, 2.456, 3.309], [10.047, 9.841, 9.721], [3.064, 6.58, 5.106], [0.592, 0.814, 10.676], [4.906, 4.12, 6.122]], "O": [[5.129, 10.818, 6.138], [7.75, 1.458, 0.432], [1.728, 7.066, 6.247], [0.285, 8.595, 10.384], [0.102, 0.136, 8.983], [0.893, 9.334, 7.273], [1.971, 4.723, 0.606], [7.083, 7.552, 4.292], [2.385, 0.58, 7.719], [7.764, 4.701, 0.719], [10.167, 10.792, 0.296], [4.042, 8.122, 6.02], [6.606, 1.007, 8.827], [0.085, 3.096, 4.149], [4.082, 3.084, 4.961], [3.562, 4.397, 9.641], [5.57, 3.351, 2.468], [6.744, 8.039, 9.635], [5.078, 10.94, 10.845], [10.692, 6.136, 7.757], [4.219, 6.386, 3.671], [4.791, 0.82, 2.794], [10.076, 0.613, 3.019], [7.466, 7.067, 1.563], [0.685, 9.392, 2.071], [0.054, 0.923, 6.261], [4.067, 6.978, 8.942], [6.358, 4.827, 5.426], [2.341, 7.401, 0.8], [9.328, 6.776, 0.1], [8.476, 6.206, 8.954], [8.517, 5.537, 3.654], [5.369, 3.317, 7.662], [2.606, 2.599, 3.022], [6.467, 7.059, 7.081], [1.101, 2.347, 9.77], [5.305, 8.668, 2.625], [0.306, 2.02, 1.084], [6.883, 10.018, 1.339], [3.367, 9.417, 8.349], [7.455, 9.773, 6.978], [7.18, 10.268, 4.166], [4.602, 6.443, 0.781], [7.272, 1.587, 6.123], [6.105, 5.349, 9.706], [10.653, 6.762, 4.801], [10.451, 3.07, 7.83], [1.911, 10.558, 10.589], [9.24, 8.911, 2.673], [7.86, 3.421, 8.505], [8.882, 4.837, 6.282], [4.015, 5.605, 6.412], [8.817, 7.468, 6.422], [3.278, 9.453, 1.593], [5.744, 2.942, 10.718], [8.303, 2.77, 2.626], [10.865, 9.173, 4.949], [2.085, 5.157, 4.47], [9.797, 8.41, 8.504], [10.453, 4.751, 9.872], [10.729, 6.65, 2.209], [8.279, 9.974, 9.606], [10.234, 4.185, 1.528], [1.442, 6.443, 9.6], [1.888, 3.016, 6.525], [2.373, 10.466, 5.209], [2.178, 7.693, 3.596]], "Ta": [[7.686, 6.078, 5.381], [0.58, 3.757, 0.069], [10.122, 2.428, 2.69], [7.341, 8.855, 2.987], [7.258, 6.487, 10.539], [4.914, 10.393, 1.643], [9.289, 4.49, 8.05], [3.591, 9.934, 6.545], [3.204, 6.102, 10.321], [9.054, 5.82, 1.914], [7.816, 8.272, 7.92], [0.328, 7.942, 3.451], [6.878, 3.079, 1.202], [10.61, 6.865, 9.615], [6.968, 0.134, 10.379], [0.919, 1.847, 7.622], [1.965, 3.392, 4.618], [3.825, 7.432, 2.224], [0.021, 7.612, 6.505]]}}, "run_times": ["melt and quench on the learned potential PET-MAD-S 1.6 (with VASP's single points, to correct its pressure), 6 runs (98 to 99 atoms): 3,941 to 5,619 s each on 4 vCPUs (AMD EPYC, Intel Xeon).", "r²SCAN+rVV10 relaxation in VASP, 6 runs (98 to 99 atoms): 377 to 1,003 s each on 16 vCPUs (AMD EPYC, Intel Xeon).", "r²SCAN response to a field in VASP, 4 runs (98 to 99 atoms): 983 to 2,695 s each on 16 vCPUs (AMD EPYC, Intel Xeon).", "r²SCAN+rVV10 force constants in VASP, 4 runs (98 to 99 atoms): 425 to 1,130 s each on 16 vCPUs (AMD EPYC).", "r²SCAN+rVV10 elastic constants in VASP, 6 runs (98 to 99 atoms): 780 to 1,467 s each on 16 vCPUs (AMD EPYC, Intel Xeon).", "HSE06 levels in VASP, 4 runs (98 to 99 atoms): 114 to 232 s each on 16 vCPUs (AMD EPYC, Intel Xeon).", "r²SCAN optical spectrum in VASP, 4 runs (98 to 99 atoms): 412 to 743 s each on 16 vCPUs (AMD EPYC, Intel Xeon)."]}